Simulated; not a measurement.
{"formula": "C24H30Fe4O14", "space_group": "P-1", "property": "effective masses", "method": {"name": "r²SCAN+rVV10 without spin–orbit coupling or phonons, as the bare bands' conductivity masses, averaged over each edge's carriers at 300 K", "program": "The DFT code and BoltzTraP2 26.3.1"}, "notes": ["A carrier's mass is the harmonic mean over directions.", "The distance to the next band is the least at one k-point, among the states within 0.1 eV of the edge.", "The moments are held in their order, which a real crystal may have lost at 300 K. Another order, even of nearly the same energy, can halve or double a heavy mass.", "Values are capped at 50 mₑ. A heavier mass is only rough, and the interpolation's noise can make it far too light.", "Coordinates of k are in the reciprocal axes of the conventional cell.", "The remaining notes are on the crystal's structure and ground state.", "Without a U, the gap in r²SCAN+rVV10 of a compound with moments on an open d shell can be several times too narrow.", "r²SCAN+rVV10 can choose the wrong magnetic order, or give one to a crystal that really has none."], "caution": "Some of these results are doubtful; see the notes after them.", "structure": {"cell": {"a": 4.968, "b": 11.872, "c": 12.373, "alpha": 61.89, "beta": 86.18, "gamma": 91.61}, "sites": [["Fe", "2i", 0.0217, 0.1393, 0.3913], ["Fe", "2i", 0.4324, 0.9876, 0.6252], ["H", "2i", 0.1035, 0.8037, 0.1882], ["H", "2i", 0.0983, 0.8034, 0.9859], ["H", "2i", 0.1215, 0.4212, 0.543], ["H", "2i", 0.1309, 0.4808, 0.9471], ["H", "2i", 0.2164, 0.1582, 0.9699], ["H", "2i", 0.2296, 0.0315, 0.8492], ["H", "2i", 0.2863, 0.491, 0.3282], ["H", "2i", 0.3062, 0.6575, 0.3973], ["H", "2i", 0.2896, 0.4183, 0.1659], ["H", "2i", 0.3386, 0.9208, 0.0768], ["H", "2i", 0.3222, 0.4339, 0.8527], ["H", "2i", 0.3299, 0.2753, 0.0755], ["H", "2i", 0.3441, 0.656, -0.006], ["H", "2i", 0.3834, 0.5498, 0.6291], ["H", "2i", 0.4211, 0.315, 0.7114], ["C", "2i", -0.0028, 0.8758, 1.0013], ["C", "2i", 0.0151, 0.0026, 0.8798], ["C", "2i", 0.1045, 0.0244, 0.215], ["C", "2i", 0.122, 0.8938, 0.1018], ["C", "2i", 0.2546, 0.2611, 0.5283], ["C", "2i", 0.3158, 0.3889, 0.5245], ["C", "2i", 0.337, 0.4662, 0.9217], ["C", "2i", 0.392, 0.7019, 0.7627], ["C", "2i", 0.4306, 0.4859, 0.3931], ["C", "2i", 0.4569, 0.3645, 0.0341], ["C", "2i", 0.4924, 0.6179, 0.3819], ["C", "2i", 0.4922, 0.4079, 0.1322], ["O", "2i", 0.0566, 0.9309, 0.7307], ["O", "2i", 0.0704, 0.2567, 0.4644], ["O", "2i", 0.1469, 0.6991, 0.7459], ["O", "2i", 0.2463, 0.9896, 0.487], ["O", "2i", 0.3473, 0.0106, 0.2327], ["O", "2i", 0.3933, 0.1696, 0.5916], ["O", "2i", 0.4459, 0.1993, 0.3019]], "relaxed_in": "r²SCAN+rVV10", "starting_structure": "a measured one from the Crystallography Open Database"}, "values": {"electron_mass_mₑ": 8.4, "electron_masses_by_direction_mₑ": {"along a": 2.8, "at 2° from b": "over 50", "normal to the ab plane": "over 50"}, "electron_density_of_states_mass_mₑ": 7.8, "effective_density_of_conduction_states_at_300_K_per_cm3": 5.4e+20, "conduction_bottom_at": "zone-boundary point k = (0.5, 0.5, 0.5)", "distance_to_the_next_conduction_band_of_its_spin_eV": 0.21, "hole_mass_mₑ": 29, "hole_masses_by_direction_mₑ": {"along a": 9.6, "at 8° from b": "over 50", "at 8° from the normal to the ab plane": "over 50"}, "hole_density_of_states_mass_mₑ": 11, "effective_density_of_valence_states_at_300_K_per_cm3": 9.3e+20, "valence_top_at": "zone-boundary point k = (0.5, −0.5, 0)", "distance_to_the_next_valence_band_of_its_spin_eV": 0.95}, "ground_state": {"method": "r²SCAN+rVV10", "program": "dft", "energy_above_hull_meV_per_atom": 104, "magnetic_order": "antiferromagnetic"}, "notes_on_the_results": {"notes": ["The conduction band comes within 0.02 eV of its bottom at the zone-boundary point k = (0.5, −0.5, 0) too.", "Electrons, whose edge lies at the zone-boundary point k = (0.5, 0.5, 0.5): 2.79 mₑ along a, 2000 at 2° from b and 33000 normal to the ab plane, with a harmonic mean of 8.37. Their band comes within 0.02 eV of that edge at the zone-boundary point k = (0.5, −0.5, 0), where the gap counts as direct. Their density-of-states mass, with all bands and valleys, is 7.77 mₑ. At the edge's own wavevector, the next band of its spin lies 0.34 eV higher. Among the states within 0.1 eV of the edge, that vertical distance falls to about 0.21 eV.", "Holes, whose edge lies at the zone-boundary point k = (0.5, −0.5, 0): 9.62 mₑ along a, 2400 at 8° from b and 10000 at 8° from the normal to the ab plane, with a harmonic mean of 28.7. Their density-of-states mass, with all bands and valleys, is 11.1 mₑ. At the edge's own wavevector, the next band of its spin lies 1.27 eV lower. Among the states within 0.1 eV of the edge, that vertical distance falls to about 0.95 eV.", "The gap of these bands, 0.81 eV, is well under HSE06's, 1.62, but HSE06 can overstate the gaps of such compounds, so either may be the nearer."], "on_the_method": {"known_error": "We have no test on magnets or on bands as narrow as its electrons' and holes', whose masses depend strongly on the functional, and whose real carriers often hop as small polarons."}}, "run_times": {"this_property": ["r²SCAN+rVV10 single point with band energies, 4 runs (72 atoms, 72 k-points, spin-polarised): from 2.8 min (bands at 58 k-points) to 9.6 min (bands at 320 k-points) on 16 vCPUs (AMD EPYC), summing to 23 min.", "BoltzTraP2, band interpolation and Boltzmann transport (72 atoms, 8 bands, 176 irreducible k-points): 4 s on 4 vCPUs (AMD EPYC).", "Together these used 6.1 vCPU-hours."]}}